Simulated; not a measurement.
{"formula": "Sr4BiSbO", "space_group": "Cmcm", "property": "electronic permittivity and Born charges", "method": {"name": "HSE06 perturbation theory, with the ions held, on the structure from r²SCAN+rVV10", "program": "dft", "known_error": "In our tests of HSE06 on 19 crystals without moments, the electronic permittivity was typically 2% from the measured one, and at worst 35% too low."}, "notes": ["The indices and the reflectance, at normal incidence, hold well below the gap and above the vibrations, and the polarisability is by Clausius and Mossotti's relation. A single permittivity is a mean over directions, and the single index and the reflectance follow from the mean electronic permittivity. The principal indices are listed lowest first, and the birefringence is their spread.", "Tensors have x along a and y in the plane of a and b, and a Born tensor is that of the atom at its site's listed position, with a row for each direction of the field. An element's sites are numbered in the structure's order.", "The structure's stability wasn't tested in HSE06.", "The values leave out spin–orbit coupling.", "The remaining notes are on the crystal's structure and ground state.", "Without spin–orbit coupling, the gap in r²SCAN+rVV10 of a compound of Pb, Bi or Po can be far wider than the real one, as it is in PbTe and Bi₂Te₃.", "With spin–orbit coupling a gap in r²SCAN+rVV10 is usually too narrow, so it needn't be nearer the real one than the gap without."], "caution": "Some of these results are doubtful; see the notes after them.", "values": {"electronic_permittivity": 7.47, "refractive_index": 2.73, "principal_refractive_indices": [2.676, 2.761, 2.764], "birefringence": 0.089, "reflectance_below_the_gap": 0.216, "electronic_polarisability_Å3_per_formula_unit": 35.1, "electronic_permittivity_tensor": [[7.62, 0, 0], [0, 7.16, 0], [0, 0, 7.64]], "born_charges_e": [{"site": "Sr1", "mean": 2.36, "tensor": [[2.53, 0, 0], [0, 2.14, 0], [0, 0, 2.42]]}, {"site": "Sr2", "mean": 2.36, "tensor": [[2.37, 0, 0], [0, 2.22, 0], [0, 0, 2.48]]}, {"site": "Sr3", "mean": 2.28, "tensor": [[2.32, -0.08, 0.31], [-0.07, 2.2, 0.04], [0.31, 0.03, 2.32]]}, {"site": "Bi", "mean": -2.92, "tensor": [[-2.99, 0, 0], [0, -2.85, 0], [0, 0, -2.93]]}, {"site": "Sb", "mean": -3.18, "tensor": [[-3.18, 0, 0], [0, -3.13, 0], [0, 0, -3.24]]}, {"site": "O", "mean": -3.18, "tensor": [[-3.37, 0, 0], [0, -2.8, 0], [0, 0, -3.37]]}]}, "structure": {"cell": {"a": 7.036, "b": 17.355, "c": 7.04}, "sites": [["Sr", "4c", 0, 0.079, 0.25], ["Sr", "4c", 0, 0.4147, 0.25], ["Sr", "8d", 0.25, 0.25, 0], ["Bi", "4c", 0, 0.6101, 0.25], ["Sb", "4c", 0, 0.887, 0.25], ["O", "4c", 0, 0.2545, 0.25]], "relaxed_in": "r²SCAN+rVV10", "starting_structure": "a calculated one from the Alexandria database"}, "ground_state": {"method": "r²SCAN+rVV10", "program": "dft", "energy_above_hull_meV_per_atom": 1, "magnetic_order": "none"}, "notes_on_the_results": {"notes": ["Those differ slightly, which adds to the error of any difference between the runs, and can by itself fail a check.", "The field's k-mesh was a little too coarse. So HSE06's response is corrected by two thirds of the change that r²SCAN shows from that mesh to a converged one, since HSE06's electronic permittivity changed by about that share in our tests. Uncorrected, the mean electronic permittivity is 7.32.", "Where the gap without exact exchange is narrow or closed, as it is here, HSE06's electronic permittivity can be far off."]}, "run_times": {"this_property": ["HSE06 single point (14 atoms, 3×3×3 k-mesh): 28 s on 16 vCPUs (Intel Xeon).", "HSE06 DFPT permittivity and Born charges with their ground state (14 atoms, 3×3×3 k-mesh): 13 min on 32 vCPUs (AMD EPYC).", "r²SCAN DFPT permittivity and Born charges with their ground state (14 atoms, 3×3×3 k-mesh): 3.2 min on 16 vCPUs (Intel Xeon).", "r²SCAN DFPT permittivity and Born charges with their ground state (14 atoms, 75 k-points, 315-point k-mesh for the density and further k-points of its own for the field's response): 3.8 min on 16 vCPUs (Intel Xeon).", "Together these used 8.7 vCPU-hours."]}}